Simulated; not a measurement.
{"formula": "LiCl", "space_group": "P6_3mc", "property": "orbital make-up of the electronic states", "method": {"name": "r²SCAN, with Löwdin's projections of the states", "program": "our DFT code", "known_error": "In our tests on 61 crystals, our DFT code and VASP agreed within 0.05 eV on a centre and 1 point on a share nine times in ten, but another choice of orbitals often changes a share by 10 to 60% of itself, and typically moves a centre by 0.1 eV, or by 0.3 for an early metal's d and 0.7 for a metal's p."}, "notes": ["Our DFT code projects the states on free atoms' orbitals, made orthogonal by Löwdin's method, and our own script averages over energy, so counts and shares are approximate.", "A shell's centre is the mean energy of the middle 80% of its filled states, over all its element's atoms, and its marks are the means around their 10% and 90% points. Its count includes its share of the bonds, so a formally empty shell has one too.", "Energies are from the valence-band top, and states are counted down to −17 eV. A shell may have gaps between its marks, so its centre is a mean and needn't be a level. Weight in a distant band can pull a mark far out, and the centre too.", "The shares of the highest filled and the lowest empty state are means over any states that are degenerate with them. Those within 0.3 eV can differ, since a flatter band nearby can outweigh that state.", "The remaining notes are on the crystal's structure and ground state.", "The gap of a halide in r²SCAN is typically 25 to 35% too narrow, by our tests."], "caution": "Some of these results are doubtful; see the notes after them.", "structure": {"cell": {"a": 3.895, "c": 6.227}, "sites": [["Li", "2b", "1/3", "2/3", 0], ["Cl", "2b", "1/3", "2/3", 0.3811]], "relaxed_in": "r²SCAN", "starting_structure": "a calculated one from the Materials Cloud three-dimensional crystals database, as copied in the data set Massive Atomic Diversity"}, "values": {"filled_shells": {"Cl 3p": {"electrons_per_atom": 5.8, "centre_eV": -0.92, "lower_mark_eV": -1.8, "upper_mark_eV": -0.3}}, "shares_within_0.3_eV_of_the_valence_band_top_percent": {"Cl 3p": 99, "the rest": 1}, "shares_within_0.3_eV_of_the_conduction_band_bottom_percent": {"Cl 3p": 2, "the rest": 98}, "shares_of_the_highest_filled_state_percent": {"Cl 3p": 100}, "shares_of_the_lowest_empty_state_percent": {"the rest": 100}}, "ground_state": {"method": "r²SCAN", "program": "our DFT code", "energy_above_hull_meV_per_atom": 0, "magnetic_order": "none"}, "notes_on_the_results": {"notes": ["The rest of the states lies in shells that aren't named, such as most elements' outer s, or in no orbital, as between the atoms. At the conduction-band bottom it is so large that the named shells are a poor description. Most metals' empty p shells aren't projected on, so their neighbours' counts and shares take in part of that weight."]}, "run_times": {"this_property": ["Our DFT code, r²SCAN single point with density of states (4 atoms, 256 k-points, 2,601-point k-mesh for the density of states): 9 s on 4 vCPUs (AMD EPYC)."]}}